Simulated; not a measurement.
{"formula": "Ge2Ta2O7", "space_group": "Cmc2_1", "property": "Seebeck coefficient against doping and temperature", "of": {"carriers": "electrons"}, "method": {"name": "Boltzmann equation at a constant relaxation time, on r²SCAN's bands with spin–orbit coupling", "program": "The DFT code and BoltzTraP2 26.3.1", "known_error": "In our only tests with gaps over 1 eV in r²SCAN, on three oxides and TiCoSb, whose gaps reach 2.2 eV, it fell short of all 14 measured coefficients, typically by a third. Our checks add no k-points between the lines that a note describes, so a value can occasionally be off by several times what they show, above all where many bands cross near an edge, as in a supercell."}, "notes": ["Each mass is that of one parabolic band with as many electrons and the same conductivity or Seebeck coefficient.", "The values without an axis are for grains of all orientations side by side.", "While one sign of carrier conducts, the coefficient depends on how the relaxation time changes with energy, and not on its length. The second set of values has scattering in proportion to the density of states, which in doped crystals missed measurements by more, nearly always falling short, and sometimes had the wrong sign.", "The highest power factor is sought among the dopings of 10¹⁷ to 10²¹ per cm³ that give the coefficient the carriers' own sign, and leave the Fermi level within 0.5 eV of the gap.", "Doping only moves the Fermi level in the static crystal's bands, which is crude at 10²¹ per cm³. Phonon drag and polarons are left out, and whether the crystal can be so doped or so heated isn't calculated.", "The remaining notes are on the crystal's structure and ground state.", "The gap in r²SCAN is typically 20 to 30% too narrow, by our tests."], "structure": {"cell": {"a": 3.907, "b": 26.117, "c": 5.691}, "sites": [["Ge", "4a", 0, 0.0672, 0], ["Ge", "4a", 0, 0.2116, 0.3516], ["Ta", "4a", 0, 0.3374, 0.4053], ["Ta", "4a", 0, 0.4449, 0.9353], ["O", "4a", 0, 0.0577, 0.3508], ["O", "4a", 0, 0.1495, 0.9347], ["O", "4a", 0, 0.2768, 0.2201], ["O", "4a", 0, 0.2981, 0.6849], ["O", "4a", 0, 0.3863, 0.1219], ["O", "4a", 0, 0.4059, 0.603], ["O", "4a", 0, 0.494, 0.1676]], "relaxed_in": "r²SCAN", "starting_structure": "a calculated one from the Alexandria database"}, "values": {"net_doping_per_cm3": [1e+18, 1e+19, 1e+20, 1e+21], "seebeck_coefficient_microvolt_per_K": {"300 K": [-512, -316, -136, -41], "600 K": [-600, -402, -211, -75], "900 K": [-655, -457, -263, -103]}, "seebeck_coefficient_with_scattering_by_density_of_states_microvolt_per_K": {"300 K": [-464, -269, -96, 6], "600 K": [-549, -351, -162, -19], "900 K": [-598, -400, -207, -51]}, "seebeck_coefficient_by_axis_microvolt_per_K": {"a": {"300 K": [-518, -322, -143, -44], "600 K": [-610, -413, -222, -84], "900 K": [-668, -470, -276, -114]}, "b": {"300 K": [-494, -297, -106, -64], "600 K": [-558, -360, -165, -62], "900 K": [-606, -408, -214, -64]}, "c": {"300 K": [-510, -314, -136, -3], "600 K": [-588, -390, -196, -10], "900 K": [-623, -424, -227, -24]}}, "conductivity_over_relaxation_time_1e18_per_ohm_m_s": {"300 K": [0.028, 0.28, 2.7, 19], "600 K": [0.025, 0.25, 2.4, 18], "900 K": [0.022, 0.22, 2.1, 17]}, "conductivity_over_relaxation_time_by_axis_1e18_per_ohm_m_s": {"a": {"300 K": [0.055, 0.55, 5.5, 46], "600 K": [0.053, 0.53, 5.2, 44], "900 K": [0.049, 0.49, 4.9, 42]}, "b": {"300 K": [0.016, 0.16, 1.4, 4.3], "600 K": [0.011, 0.11, 0.98, 4.2], "900 K": [0.0081, 0.08, 0.72, 3.8]}, "c": {"300 K": [0.012, 0.12, 1.1, 5.9], "600 K": [0.01, 0.1, 0.96, 4.9], "900 K": [0.0081, 0.081, 0.76, 4.0]}}, "fermi_level_above_the_conduction_band_bottom_eV": {"300 K": [-0.09, -0.03, 0.06, 0.27], "600 K": [-0.24, -0.12, 0.02, 0.25], "900 K": [-0.41, -0.23, -0.04, 0.23]}, "conductivity_mass_in_electron_masses": {"300 K": [1.0, 1.0, 1.1, 1.5], "600 K": [1.1, 1.1, 1.2, 1.6], "900 K": [1.3, 1.3, 1.3, 1.7]}, "seebeck_mass_in_electron_masses": {"300 K": [1.2, 1.2, 1.1, 1.4], "600 K": [1.1, 1.1, 1.1, 1.3], "900 K": [1.2, 1.2, 1.2, 1.2]}, "highest_power_factor_over_relaxation_time_1e10_W_per_m_K2_s": {"300 K": 4.9, "600 K": 12, "900 K": 20}, "doping_at_that_power_factor_per_cm3": {"300 K": 8e+19, "600 K": 2e+20, "900 K": 5e+20}, "seebeck_coefficient_at_that_power_factor_microvolt_per_K": {"300 K": -149, "600 K": -149, "900 K": -149}, "gap_of_these_bands_eV": 2.25}, "ground_state": {"method": "r²SCAN", "program": "dft", "energy_above_hull_meV_per_atom": 160, "magnetic_order": "none"}, "notes_on_the_results": {"notes": ["The bands have a gap of 2.25 eV, against a gap of 2.27 eV without spin–orbit coupling.", "The sums count the calculated bands' states within 1.2 eV of the band edges, with BoltzTraP2's limit on the Fermi function's argument (fd._FD_XMAX) set to 60. For the second set, our script finds the mean squared velocity at each energy in bins of 0.005 meV, on up to eight randomly shifted k-meshes.", "BoltzTraP2 interpolated the bands from 616 k-points that symmetry leaves distinct, and misses further points near the edges by about 1 meV. The crystal's lattice planes lie up to 13.1 Å apart, so each k-point near a band edge was put on a line of 16 across the zone, at right angles to those planes. As a check, the sums were repeated with lines of half as many, and with a Fourier series that is smoother from one line to the next, each time with other random shifts. That changes the given tables of Seebeck coefficients and conductivities by 4% or less, with a coefficient's size taken as at least 86 μV/K and at most 500."]}, "run_times": {"this_property": ["r²SCAN+SOC single point with band energies, 3 runs (22 atoms, 40 k-points): from 27 s (bands at 43 k-points) to 2.1 min (bands at 112 k-points) on 16 vCPUs, summing to 3.3 min.", "r²SCAN+SOC single point with band energies, 3 runs (22 atoms, 40 k-points, bands at 163 k-points): 2.3 to 4.0 min each on 16 vCPUs (Intel Xeon), summing to 8.7 min.", "BoltzTraP2, band interpolation and Boltzmann transport, 3 runs (22 atoms, 16 bands): from 18 s (338 irreducible k-points) to 28 s (616 irreducible k-points) on 4 vCPUs (AMD EPYC), summing to 67 s.", "Together these used 3.3 vCPU-hours."]}}